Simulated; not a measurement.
{"material": "monolayer GaSe on CoSi₂(111)", "family": "contacts to monolayer semiconductors", "design": {"channel": "GaSe", "contact": "CoSi2", "face": null}, "system": "monolayer GaSe on CoSi₂(111)", "channel": "GaSe", "contact": "CoSi₂", "contact_structure": "fluorite", "contact_face": "(111)", "method": "One unstrained sheet on a slab of the contact, relaxed in r²SCAN+rVV10 by our DFT code, with 0.1 eV of Gaussian smearing, from a structure that the learned potential PET-MAD had chosen and relaxed. The free sheet's HSE06 band edges, with spin–orbit shifts from r²SCAN in VASP, are placed by the electrostatic potential at the sheet's innermost atoms. The values are the cells' weighted mean.", "check_against_measurements": {"summary": "Against published spectra of 18 monolayers on clean conductors (such as those of Bruix et al.), hole barriers were 0.20 eV off (root mean square, and 0.64 at worst), and the change from one channel to another 0.13 eV off, while three monolayer transistors' electron barriers (Xing et al. and Liu et al.) were 0.16 to 0.63 eV under the calculated ones. The change from one contact to another is much less sure: in those spectra it was 0.23 eV off, no better than predicting no change (0.20), and in devices, mostly of thicker flakes that were calculated as one sheet, it was 0.34 eV off against 0.42, a gain that rests on one laboratory's series, with only 5 of 14 large calculated changes measured at half their size or more. One more measured contact gave no result, as its relaxation didn't settle. A later comparison, with one spectrum each of MoSSe, WSSe, PtTe₂, phosphorene, arsenene and PbI₂ (such as that of Sakano et al.), was worse: their hole barriers were 0.38 eV off (0.73 for phosphorene), and a change of channel 0.41 eV, against 0.73 for predicting none. Beyond those, only the dichalcogenides of Mo and W, PtSe₂, InSe and GaSe were compared. The other properties, the metallic compounds and most of the other contacts weren't.", "properties": {"electron barrier": {"bar": "missed, with an error of 0.23 eV in a change of contact in spectra, against 0.20 for predicting no change, though it met the bar in devices and, over all the spectra, for a change of channel", "least_change_taken_as_resolved": "0.45 eV"}, "hole barrier": {"bar": "missed, with an error of 0.23 eV in a change of contact in spectra, against 0.20 for predicting no change, though it met the bar in devices and, over all the spectra, for a change of channel", "least_change_taken_as_resolved": "0.45 eV"}}, "failed": {"a barrier's change between two contacts, against spectra": "an error in a change of 0.23 eV, against a bar of 0.40 and 0.20 for predicting no change, though it beat that against devices"}}, "limits": "This is an ideal, clean and static contact to an undoped sheet, unlike a metal that is evaporated straight onto one. The free sheet's edges are moved rigidly, which leaves out the contact's screening of the gap and the mixing of their states. Barriers read from transistors can be far lower. Only pure Fe, Co and Ni have spin, and no charge density wave is looked for. The sheet can shift one thin slab's work function by up to about 0.3 eV.", "definitions": "The electron barrier is the sheet's conduction edge less the Fermi level, and the hole barrier the Fermi level less its valence edge. The spacing is between the two facing planes of atoms. The work of separation parts the two without letting either relax.", "free_sheet": {"structure": "GaSe type", "lattice_A": [3.75, 3.75], "ionisation_energy_eV": 6.312, "electron_affinity_eV": 3.324}, "values": {"electron_barrier_eV": 1.752, "hole_barrier_eV": 1.236, "work_function_of_slab_underside_eV": 5.236, "vacuum_level_change_on_adding_sheet_eV": -0.159, "rigid_work_of_separation_J_per_m2": 0.348, "spacing_between_outer_planes_A": 3.108}, "cells": [{"contact_thickness": "9 planes", "contact_strains": [-0.0006, -0.0006], "area_A2": 12.18, "weight": 0.5, "values": {"electron_barrier_eV": 1.728, "hole_barrier_eV": 1.26, "work_function_of_slab_underside_eV": 5.257, "vacuum_level_change_on_adding_sheet_eV": -0.209, "rigid_work_of_separation_J_per_m2": 0.355, "spacing_between_outer_planes_A": 3.081}, "largest_force_eV_per_A": 0.005, "structure_from_learned_potential": {"cell_A": [[3.75, 0.0, 0.0], [-1.875, 3.248, 0.0], [0.0, 0.0, 29.808]], "symbols": ["Ga", "Ga", "Se", "Se", "Si", "Co", "Si", "Si", "Co", "Si", "Si", "Co", "Si"], "positions_A": [[-0.008, 2.185, 21.639], [-0.016, 2.186, 19.198], [-0.008, 4.351, 22.808], [-0.015, 4.352, 18.041], [-0.001, -0.002, 14.424], [-0.001, 2.162, 13.798], [1.875, 1.081, 13.02], [0.0, 2.165, 11.507], [1.875, 1.083, 10.719], [0.0, 0.0, 9.93], [1.875, 1.083, 8.408], [0.0, 0.0, 7.621], [0.0, 2.165, 7.0]]}, "structure_after_dft": {"cell_A": [[3.75, 0.0, 0.0], [-1.875, 3.248, 0.0], [0.0, 0.0, 29.808]], "symbols": ["Ga", "Ga", "Se", "Se", "Si", "Co", "Si", "Si", "Co", "Si", "Si", "Co", "Si"], "positions_A": [[-0.005, 2.189, 21.272], [-0.005, 2.188, 18.838], [-0.005, 4.354, 22.432], [-0.005, 4.353, 17.674], [-0.002, 0.001, 14.593], [-0.002, 2.166, 13.931], [1.874, 1.084, 13.197], [0.0, 2.165, 11.64], [1.875, 1.083, 10.892], [0.0, 0.0, 10.142], [1.875, 1.083, 8.592], [0.0, 0.0, 7.845], [0.0, 2.165, 7.196]]}}, {"contact_thickness": "12 planes", "contact_strains": [-0.0006, -0.0006], "area_A2": 12.18, "weight": 0.5, "values": {"electron_barrier_eV": 1.776, "hole_barrier_eV": 1.212, "work_function_of_slab_underside_eV": 5.214, "vacuum_level_change_on_adding_sheet_eV": -0.109, "rigid_work_of_separation_J_per_m2": 0.34, "spacing_between_outer_planes_A": 3.134}, "largest_force_eV_per_A": 0.026, "structure_from_learned_potential": {"cell_A": [[3.75, 0.0, 0.0], [-1.875, 3.248, 0.0], [0.0, 0.0, 32.873]], "symbols": ["Ga", "Ga", "Se", "Se", "Si", "Co", "Si", "Si", "Co", "Si", "Si", "Co", "Si", "Si", "Co", "Si"], "positions_A": [[-0.012, 2.197, 24.703], [-0.02, 2.2, 22.262], [-0.011, 4.363, 25.873], [-0.019, 4.365, 21.107], [-0.002, 0.001, 17.491], [-0.002, 2.164, 16.865], [1.874, 1.083, 16.089], [0.0, 2.165, 14.575], [1.875, 1.083, 13.794], [0.0, 0.0, 13.018], [1.875, 1.083, 11.491], [0.0, 0.0, 10.712], [0.0, 2.165, 9.928], [0.0, 0.0, 8.407], [0.0, 2.165, 7.62], [1.875, 1.083, 7.0]]}, "structure_after_dft": {"cell_A": [[3.75, 0.0, 0.0], [-1.875, 3.248, 0.0], [0.0, 0.0, 32.873]], "symbols": ["Ga", "Ga", "Se", "Se", "Si", "Co", "Si", "Si", "Co", "Si", "Si", "Co", "Si", "Si", "Co", "Si"], "positions_A": [[-0.011, 2.204, 24.323], [-0.01, 2.203, 21.891], [-0.011, 4.369, 25.483], [-0.011, 4.368, 20.727], [0.0, -0.0, 17.593], [0.0, 2.166, 16.94], [1.876, 1.083, 16.204], [0.0, 2.165, 14.655], [1.875, 1.083, 13.899], [0.0, 0.0, 13.184], [1.875, 1.083, 11.592], [0.0, 0.0, 10.874], [0.0, 2.165, 10.119], [0.0, 0.0, 8.576], [0.0, 2.165, 7.83], [1.875, 1.083, 7.194]]}}], "run_times": ["starting structure from the learned potential PET-MAD, 2 runs (13 to 16 atoms): 28 to 32 s each on 16 vCPUs (AMD EPYC).", "r²SCAN+rVV10 relaxation in our DFT code, 2 runs (13 to 16 atoms): 45 to 46 s each on 16 vCPUs (AMD EPYC).", "r²SCAN+rVV10 single point in our DFT code, 2 runs (13 to 16 atoms): 27 to 41 s each on 16 vCPUs (AMD EPYC, Intel Xeon).", "r²SCAN+rVV10 single points on the whole and its two parts in our DFT code, 2 runs (13 to 16 atoms): 23 to 25 s each on 16 vCPUs (AMD EPYC)."]}